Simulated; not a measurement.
{"material": "amorphous SiO₂/largely crystalline HfO₂ with an oxide layer of 75% Nb and 25% Zr", "family": "dipole layers between amorphous silica and largely crystalline hafnia", "design": {"dopant": "Nb", "codopant": "Zr", "share": 25}, "added_cations_1e14_per_cm2": {"Nb": 5.44, "Zr": 1.81}, "method": "Learned potentials made this structure. NEP89 quenched the two films, and PET-MAD relaxed them, and then, with every mass set to 25 u, melted the middle of the stack at 5000 K, held it at 3200 K for 4.5 ps, cooled it to 1400 K in 9 ps and then to 100 K, and relaxed it. r²SCAN at 500 eV (PAW, Γ point, dipole correction) then relaxed it for up to 12 steps, towards 0.12 eV/Å. Atoms tagged 0 stayed where the potentials put them, and those tagged 2 moved as one body. The undoped stacks' and crystalline oxides' values were calculated beforehand in the DFT code, with the same PAW files. A threshold shift is the vacuum step of a blank, which is the same stack with a layer of HfO₂, less this stack's.", "check_against_measurements": "This method missed its check: for six elements, differences between mean shifts were 0.32 V off, where 0.25 was allowed and predicting no change gives 0.44. That supports a large change's direction, and not its size. The other quantities are unchecked. No measured shift was compared for Nb. No measured shift was compared for Zr.", "limits": "There is no silicon channel, gate metal or fixed charge, and the layer was put at the interface by hand. The potentials have no explicit long-range electrostatics. PET-MAD's energies favour large dipoles more than r²SCAN's do, so it probably exaggerates differences between layers. The slab's free faces can set its gap. The melt's height is fixed by an assumed volume for each oxide, which the added thickness mostly repeats.", "note": "This is one small glass. Its step scatters from glass to glass by 0.6 to 1.2 V, depending on the layer, so only the mean of many is a prediction. A state's shares are as the DFT code divides it among the atoms, and another division would give other shares.", "zero_of_the_shifts": "The blank only adds HfO₂ to HfO₂, which should shift nothing, yet its vacuum step lies 0.26 ± 0.05 V from that of the stack with no layer, for an unknown cause. So the zero of these shifts is unsure by about that much, and those from the blank were mostly more negative than the measured ones. This layer's mean shift is negative from the blank and positive from the stack with no layer, so the calculation doesn't show which way it moves a threshold.", "threshold_shift_of_all_cells_V": {"mean": -0.156, "standard_error": 0.06, "cells": 126, "mean_from_the_stack_with_no_layer": 0.112}, "left_out_of_the_mean_because": "the gap was under 0.2 eV", "r2SCAN": {"vacuum_step_hafnia_less_silica_eV": -3.185, "slab_gap_eV": 0.141, "highest_filled_state_shares": {"Si": 0.06, "O": 0.94, "Hf": 0.0, "Nb": 0.0, "Zr": 0.0}, "lowest_empty_state_shares": {"Si": 0.0, "O": 0.32, "Hf": 0.03, "Nb": 0.64, "Zr": 0.0}, "threshold_shift_V": 1.103, "largest_force_left_eV_per_angstrom": 0.095, "dopants": {"Nb": {"effective_coordination_number": 5.04, "oxygen_bond_angstrom": 1.94, "share_of_its_oxygens_on_Si": 0.14, "share_of_its_oxygens_on_Hf": 0.71}, "Zr": {"effective_coordination_number": 4.6, "oxygen_bond_angstrom": 2.055, "share_of_its_oxygens_on_Si": 0.2, "share_of_its_oxygens_on_Hf": 0.6}}, "Si_O_Si_bridges": 44, "oxygens_on_one_Si": 8, "O_O_bonds": 0}, "structure_from_the_learned_potentials": {"cell_angstrom": [10.5, 10.5, 30.0], "elements": "Si Si Si O O Si O Si O O O O O Si O Si O Si O O O Si O O Si O O O O O Si Si Si O Si Si O Si O O O O Si O Si O O O O O Si Si O O O Si Si O O O Si O O Si O O O O O O O O Hf O O O Hf O O O O O O O O O O O Hf Hf O O O O Hf O Hf Hf Hf Hf Hf O O O O Hf O Hf O Hf Hf O O O O Hf O O Hf O Hf Hf Hf O O Hf Hf O Hf Hf O O O O Hf O O O O O O O O O Nb O O O O O O O O Nb Nb Zr O O O O O O Nb Zr O O O Nb Nb O O", "tags": "100000100111101010100010000011111100110000011010001111111110111101101000122212212212222111111221112121211212122211211122211221112212212111221221111111111111111111111111111", "positions_angstrom": [[5.402, 4.937, 13.415], [4.351, 6.326, 9.076], [2.448, 8.462, 8.227], [2.838, 4.144, 6.387], [7.627, 9.33, 5.529], [5.653, 1.527, 7.976], [5.026, 0.904, 9.305], [7.677, 0.293, 6.224], [6.146, 0.677, 6.657], [2.1, 2.047, 15.996], [7.922, 7.022, 12.918], [3.853, 6.34, 10.638], [1.845, 6.425, 12.623], [7.079, 5.138, 6.329], [9.239, 0.447, 13.428], [1.261, 4.443, 6.637], [2.018, 4.48, 10.795], [0.442, 7.311, 6.578], [4.829, 9.434, 10.905], [1.574, 8.473, 6.844], [0.241, 3.421, 5.836], [9.214, 2.897, 6.152], [9.022, 4.806, 12.226], [8.537, 1.519, 5.493], [8.112, 7.9, 6.159], [5.745, 7.101, 8.918], [7.882, 7.853, 7.78], [10.353, 6.924, 8.028], [10.061, 3.529, 10.286], [0.266, 0.017, 11.347], [0.108, 7.509, 9.518], [10.166, 10.268, 9.852], [7.82, 5.833, 11.824], [0.11, 6.089, 10.312], [7.291, 6.694, 8.769], [4.309, 4.074, 7.066], [5.686, 8.424, 13.155], [7.807, 1.202, 13.05], [3.362, 9.729, 8.575], [4.557, 2.524, 7.378], [8.149, 4.062, 5.768], [8.451, 0.153, 7.641], [8.473, 1.536, 8.51], [9.6, 8.681, 9.994], [3.944, 10.418, 9.929], [7.405, 5.312, 7.921], [1.597, 8.13, 9.593], [3.285, 7.091, 8.141], [7.002, 2.208, 8.58], [9.685, 7.836, 5.725], [5.355, 9.785, 12.388], [9.433, 3.302, 11.76], [7.83, 6.373, 10.289], [5.648, 6.148, 14.503], [8.961, 0.926, 9.926], [0.158, 0.84, 12.685], [2.943, 0.867, 12.645], [0.655, 10.473, 8.659], [1.55, 0.438, 13.404], [4.376, 4.826, 8.5], [2.889, 5.547, 11.661], [6.415, 5.057, 12.167], [3.201, 2.36, 13.177], [0.676, 4.63, 9.833], [0.984, 4.418, 8.257], [2.981, 0.7, 11.014], [4.154, 10.461, 13.249], [9.368, 2.627, 7.75], [10.101, 7.533, 17.179], [7.318, 6.586, 5.595], [1.026, 5.926, 5.999], [5.529, 4.662, 6.14], [1.226, 9.935, 20.447], [3.808, 6.367, 22.684], [6.296, 1.121, 24.444], [3.808, 9.867, 22.686], [6.354, 2.995, 20.342], [6.338, 6.368, 22.487], [1.091, 6.363, 22.508], [7.541, 4.812, 20.571], [6.295, 4.619, 24.441], [3.496, 1.114, 24.504], [7.59, 8.212, 20.238], [8.735, 8.115, 24.507], [1.05, 4.614, 24.464], [6.295, 8.124, 24.437], [9.065, 2.86, 22.692], [10.372, 4.258, 20.814], [9.285, 8.15, 19.072], [2.589, 7.853, 17.476], [2.758, 9.897, 17.152], [2.459, 4.602, 20.613], [5.026, 4.638, 20.795], [6.337, 9.874, 22.483], [2.347, 6.364, 24.087], [2.697, 6.073, 18.547], [1.503, 6.488, 20.361], [9.113, 4.573, 19.289], [10.183, 1.112, 22.987], [6.423, 2.615, 16.025], [7.588, 9.866, 24.072], [4.458, 7.858, 16.826], [1.092, 9.866, 22.506], [1.906, 7.24, 15.658], [5.216, 3.216, 18.719], [2.347, 2.863, 24.087], [8.082, 6.37, 18.572], [10.18, 4.612, 22.99], [5.187, 8.143, 20.837], [7.588, 6.365, 24.074], [2.347, 9.865, 24.088], [9.064, 9.863, 22.69], [2.203, 8.29, 19.551], [7.813, 0.246, 20.125], [6.34, 2.864, 22.484], [8.971, 1.004, 18.646], [5.38, 1.117, 20.836], [5.47, 9.961, 18.61], [7.588, 2.862, 24.073], [3.495, 8.114, 24.503], [4.926, 4.617, 22.968], [1.26, 2.749, 20.337], [6.472, 6.503, 20.265], [1.092, 2.859, 22.505], [3.811, 2.866, 22.688], [8.409, 10.37, 15.929], [4.846, 10.042, 16.768], [4.127, 4.713, 16.423], [4.925, 8.118, 22.966], [4.928, 1.117, 22.967], [1.798, 4.515, 14.79], [1.051, 8.116, 24.464], [8.734, 4.612, 24.505], [10.431, 6.282, 19.314], [10.181, 8.115, 22.989], [8.081, 2.757, 19.33], [0.015, 1.129, 20.939], [10.499, 9.954, 18.891], [1.052, 1.116, 24.464], [8.738, 1.111, 24.506], [0.075, 2.39, 18.68], [9.065, 6.364, 22.695], [3.494, 4.616, 24.502], [7.207, 7.02, 16.152], [6.206, 9.87, 20.354], [7.453, 1.586, 14.609], [10.466, 8.199, 20.877], [9.834, 6.037, 14.841], [7.516, 1.393, 17.163], [5.462, 3.567, 14.325], [6.84, 4.522, 16.6], [8.64, 8.739, 14.75], [6.688, 0.233, 12.424], [7.04, 7.893, 14.363], [3.745, 4.456, 19.107], [1.443, 1.155, 17.55], [9.548, 4.611, 17.268], [10.094, 0.737, 16.674], [2.527, 3.175, 18.569], [3.878, 4.942, 12.835], [5.351, 5.978, 18.582], [0.076, 2.486, 12.591], [8.994, 6.212, 16.595], [3.328, 3.118, 14.967], [4.751, 1.554, 16.123], [8.341, 9.514, 17.736], [6.364, 9.572, 15.548], [1.168, 6.13, 14.39], [5.516, 5.887, 16.671], [2.235, 0.939, 19.619], [8.065, 2.445, 12.057]]}, "structure_after_r2SCAN": {"cell_angstrom": [10.5, 10.5, 30.0], "elements": "Si Si Si O O Si O Si O O O O O Si O Si O Si O O O Si O O Si O O O O O Si Si Si O Si Si O Si O O O O Si O Si O O O O O Si Si O O O Si Si O O O Si O O Si O O O O O O O O Hf O O O Hf O O O O O O O O O O O Hf Hf O O O O Hf O Hf Hf Hf Hf Hf O O O O Hf O Hf O Hf Hf O O O O Hf O O Hf O Hf Hf Hf O O Hf Hf O Hf Hf O O O O Hf O O O O O O O O O Nb O O O O O O O O Nb Nb Zr O O O O O O Nb Zr O O O Nb Nb O O", "tags": "100000100111101010100010000011111100110000011010001111111110111101101000122212212212222111111221112121211212122211211122211221112212212111221221111111111111111111111111111", "positions_angstrom": [[5.514, 4.842, 13.295], [4.351, 6.326, 9.076], [2.448, 8.462, 8.227], [2.838, 4.144, 6.387], [7.627, 9.33, 5.529], [5.653, 1.527, 7.976], [5.007, 0.944, 9.319], [7.677, 0.293, 6.224], [6.146, 0.677, 6.657], [2.315, 1.874, 15.702], [8.104, 6.906, 12.88], [3.91, 6.313, 10.647], [1.987, 6.324, 12.598], [7.079, 5.138, 6.329], [9.24, 0.48, 13.441], [1.261, 4.443, 6.637], [2.07, 4.404, 10.76], [0.442, 7.311, 6.578], [4.919, 9.425, 10.842], [1.574, 8.473, 6.844], [0.241, 3.421, 5.836], [9.214, 2.897, 6.152], [9.116, 4.74, 12.164], [8.537, 1.519, 5.493], [8.112, 7.9, 6.159], [5.745, 7.101, 8.918], [7.882, 7.853, 7.78], [10.353, 6.924, 8.028], [10.133, 3.46, 10.246], [0.23, -0.049, 11.354], [0.132, 7.487, 9.52], [10.182, 10.238, 9.818], [7.937, 5.766, 11.744], [0.154, 6.054, 10.316], [7.291, 6.694, 8.769], [4.309, 4.074, 7.066], [5.916, 8.376, 12.999], [7.796, 1.264, 13.048], [3.362, 9.729, 8.575], [4.557, 2.524, 7.378], [8.149, 4.062, 5.768], [8.451, 0.153, 7.641], [8.473, 1.536, 8.51], [9.614, 8.647, 10.001], [3.972, 10.39, 9.903], [7.405, 5.312, 7.921], [1.628, 8.081, 9.607], [3.285, 7.091, 8.141], [7.002, 2.208, 8.58], [9.685, 7.836, 5.725], [5.421, 9.738, 12.334], [9.503, 3.238, 11.706], [7.898, 6.374, 10.254], [5.654, 6.099, 14.356], [8.976, 0.913, 9.916], [0.182, 0.795, 12.664], [2.965, 0.682, 12.631], [0.687, 10.43, 8.668], [1.558, 0.346, 13.398], [4.376, 4.826, 8.5], [2.978, 5.434, 11.607], [6.524, 5.008, 12.067], [3.341, 2.183, 13.059], [0.713, 4.602, 9.821], [0.984, 4.418, 8.257], [2.963, 0.54, 11.016], [4.151, 10.233, 13.244], [9.368, 2.627, 7.75], [10.04, 7.304, 16.786], [7.318, 6.586, 5.595], [1.026, 5.926, 5.999], [5.529, 4.662, 6.14], [1.54, 9.732, 20.131], [4.146, 6.194, 22.357], [6.633, 0.948, 24.116], [4.146, 9.694, 22.358], [6.758, 2.791, 20.03], [6.676, 6.195, 22.159], [1.429, 6.19, 22.18], [7.868, 4.639, 20.345], [6.632, 4.446, 24.113], [3.834, 0.941, 24.177], [7.884, 8.117, 19.877], [9.073, 7.942, 24.179], [1.388, 4.441, 24.136], [6.633, 7.951, 24.109], [9.403, 2.688, 22.364], [10.818, 4.245, 20.529], [9.556, 8.035, 18.647], [2.876, 7.749, 17.288], [3.037, 9.772, 16.926], [2.832, 4.408, 20.23], [5.354, 4.357, 20.422], [6.675, 9.701, 22.155], [2.685, 6.192, 23.76], [3.067, 5.903, 18.235], [1.794, 6.23, 20.036], [9.465, 4.489, 19.067], [10.52, 0.939, 22.659], [6.554, 2.679, 16.173], [7.926, 9.693, 23.744], [4.716, 7.73, 16.547], [1.43, 9.693, 22.178], [1.998, 7.256, 15.564], [5.819, 3.082, 18.259], [2.685, 2.69, 23.759], [8.361, 6.183, 18.401], [10.518, 4.439, 22.662], [5.52, 7.983, 20.52], [7.926, 6.192, 23.746], [2.685, 9.692, 23.76], [9.402, 9.69, 22.362], [2.555, 8.092, 19.337], [8.101, 0.157, 19.856], [6.678, 2.691, 22.156], [9.336, 0.893, 18.432], [5.674, 0.967, 20.527], [5.758, 9.853, 18.304], [7.926, 2.689, 23.745], [3.833, 7.942, 24.176], [5.264, 4.444, 22.64], [1.689, 2.561, 20.026], [6.837, 6.355, 19.955], [1.43, 2.686, 22.177], [4.148, 2.693, 22.36], [8.621, 10.462, 15.661], [5.062, 10.03, 16.493], [4.527, 4.447, 16.426], [5.263, 7.946, 22.638], [5.266, 0.944, 22.639], [2.124, 4.517, 14.832], [1.389, 7.943, 24.136], [9.072, 4.439, 24.177], [10.827, 6.162, 18.844], [10.519, 7.942, 22.662], [8.552, 2.638, 19.171], [0.305, 0.952, 20.594], [10.901, 9.772, 18.508], [1.39, 0.943, 24.136], [9.076, 0.938, 24.178], [0.512, 2.282, 18.415], [9.403, 6.191, 22.367], [3.832, 4.443, 24.174], [7.358, 7.03, 15.972], [6.515, 9.709, 20.027], [7.525, 1.655, 14.612], [10.741, 8.021, 20.538], [9.998, 5.739, 14.623], [7.787, 1.374, 17.058], [5.631, 3.505, 14.232], [7.215, 4.636, 16.263], [8.879, 8.746, 14.574], [6.648, 0.315, 12.452], [7.289, 7.925, 14.223], [4.154, 4.294, 18.711], [1.718, 0.977, 17.248], [9.741, 4.345, 17.056], [10.337, 0.714, 16.431], [3.058, 2.898, 18.26], [3.986, 4.749, 12.724], [5.688, 5.896, 18.323], [0.13, 2.435, 12.571], [9.042, 5.851, 16.287], [3.567, 3.019, 14.78], [4.935, 1.488, 15.985], [8.643, 9.495, 17.487], [6.599, 9.592, 15.332], [1.339, 6.038, 14.337], [5.702, 5.937, 16.392], [2.589, 0.766, 19.418], [8.109, 2.434, 12.006]]}, "run_times": ["melt and quench of 2 cells with the learned potential PET-MAD, 64 runs (171 atoms): 4,089 to 6,558 s each on 4 vCPUs (AMD EPYC).", "r²SCAN relaxation, 128 runs (171 atoms): 105 to 1,025 s each on 16 vCPUs (AMD EPYC, Intel Xeon).", "HSE06 single point, 4 runs (171 atoms): 503 to 756 s each on 16 vCPUs (AMD EPYC)."]}